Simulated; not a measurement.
{"molecule": "ZrF(NMe2)", "what": "The cross section and rate for the ionisation of (dimethylamido)fluorozirconium by electrons, with its polarisability, in the gas", "formula": "C2H6FNZr", "ligands": {"NMe2": "dimethylamido"}, "about": "Each species is calculated as one molecule in vacuum, in its lowest form found. Molecules are chosen to fill series, and some have never been made.", "series": ["The ions of MF(NMe2), in the gas", "The ions of Zr(NMe2)X, in the gas", "The ions of ZrFX, in the gas", "The ions of ZrFₙ(NMe2), in the gas", "The ions of ZrF₂₋ₙ(NMe2)ₙ, in the gas", "The ions of ZrF(NMe2)ₙ, in the gas"], "method": {"structure": "The lowest form found of the neutral, a triplet, from starts that the learned potential OrbMol-v2 proposed. It was relaxed in ωB97X-D3(BJ), in PySCF.", "cross_section": "The binary-encounter-Bethe (BEB) model of Kim and Rudd (Phys. Rev. A 50, 3954), a formula with no fitted constant, on the binding and kinetic energies of Hartree–Fock orbitals from PySCF 2.15.1. Those are in def2-TZVP. The level with the largest share (99%) of the orbital that ωB97X-D3(BJ)'s ion lacks is moved to ωB97M-V's vertical ionisation energy, as is any that lies above that, and the others keep Hartree–Fock's energies, which are often too deep. The rates depend strongly on those levels, so they're rougher than the peak. It's the total over all the ions that a collision gives, but leaves out excitation followed by autoionisation. Orbitals of like energies are listed together. Atoms beyond Ne have that basis uncontracted, and SBKJC core potentials, after Huo and Kim (Chem. Phys. Lett. 319, 576). Ionisation from those cores is left out.", "on_G₀W₀'s_levels": "The same sum, on ωB97X-D3(BJ)'s orbitals in that basis, with their binding energies from PySCF's G₀W₀ (density-fitted, by analytic continuation), and with no level moved. Each estimates a band of the photoelectron spectrum, without spin–orbit coupling, though beyond about 20 eV a real band often breaks up into satellites. Levels that DFT puts deeper than 40 eV only keep DFT's energies, and are marked so. A level's make-up is Löwdin's, in the free atoms' orbitals. Each spin has levels of its own, which only roughly stand for the ion's multiplets.", "dipole_and_polarisability": "ωB97M-V without its VV10 term, in PySCF, with all electrons in x2c-TZVPPall and diffuse functions. The polarisability is the electronic part alone, from the dipole in small static fields."}, "checks_against_measurements": ["On 1 measured peak cross section of a transition metal's compound, BEB on Hartree–Fock's levels is off by 0.30 Å² (2.0%), but that is too few to judge. BEB on G₀W₀'s levels is off by 9.7%.", "The rates, and the cross sections away from the peak, aren't checked.", "On 23 measured first photoelectron bands of transition metals' compounds (mostly closed shells), G₀W₀ is off by a mean of 0.25 eV (2.6%) and at most 0.7 eV, which passes the limit of 5% that was set beforehand. Their deeper levels aren't checked.", "On 16 measured polarisabilities (of hydrides, halides, three metallocenes and OsO4), ωB97M-V is off by a mean of 0.31 Å³ (3.6%), which passes the limit of 6% that was set beforehand, as do its trends. It had no case like this one, so this counts as unchecked."], "doubts": ["Some of these results are doubtful; see the notes after them."], "vertical_ionisation_energy_eV": {"ωB97M-V": 6.21, "PBE0-D3(BJ)": 6.35, "r²SCAN-D4": 6.36, "B2GP-PLYP-D3(BJ)": 6.29, "CCSD(T)": 6.36}, "Hartree–Fock_orbitals_[binding_eV,kinetic_eV,electrons]": [[6.6, 15.3, 1, "moved to the ionisation energy"], [8.3, 37.4, 1], [9.5, 37.9, 1], [9.9, 40.1, 1], [12.5, 43.6, 2], [14.3, 33.9, 2], [15.0, 27.5, 2], [16.1, 77.3, 4], [16.3, 66.7, 2], [16.7, 45.1, 2], [17.1, 26.3, 2], [17.5, 36.3, 2], [22.7, 40.3, 2], [26.2, 36.8, 2], [32.1, 47.4, 2], [38.4, 74.5, 1], [38.9, 85.6, 1], [39.7, 43.0, 2], [41.8, 40.4, 2], [42.8, 69.8, 1], [43.3, 61.5, 1], [67.5, 27.7, 1], [68.9, 27.5, 1], [306.4, 436.0, 4], [422.7, 601.9, 2], [713.6, 1013.4, 2]], "BEB_cross_section_Å²": {"8 eV": 0.58, "10 eV": 1.34, "12 eV": 2.2, "15 eV": 3.41, "20 eV": 5.9, "30 eV": 9.59, "50 eV": 12.6, "70 eV": 13.3, "100 eV": 13.1, "200 eV": 10.5, "500 eV": 6.3, "1000 eV": 3.85}, "its_peak": {"eV": 76, "Å²": 13.4}, "BEB_rate_coefficient_for_Maxwellian_electrons_m³_per_s": {"kT = 2 eV": {"value": 1.6e-15, "with_the_methods'_highest_and_lowest_ionisation_energies": [1.4e-15, 1.6e-15]}, "kT = 3 eV": {"value": 6.7e-15, "with_the_methods'_highest_and_lowest_ionisation_energies": [6.4e-15, 6.7e-15]}, "kT = 5 eV": {"value": 2.8e-14, "with_the_methods'_highest_and_lowest_ionisation_energies": [2.7e-14, 2.8e-14]}, "kT = 10 eV": {"value": 1.1e-13, "with_the_methods'_highest_and_lowest_ionisation_energies": [1.1e-13, 1.1e-13]}}, "on_G₀W₀'s_levels": {"G₀W₀_levels_[binding_eV,kinetic_eV,electrons,make-up]": [[6.4, 18.4, 1, "57% Zr 5s, 32% Zr 4d"], [6.6, 35.7, 1, "90% Zr 4d"], [8.9, 40.2, 2, "64% N 2p"], [11.4, 46.8, 2, "44% N 2p"], [13.5, 35.8, 2, "50% C 2p, 32% H 1s"], [13.9, 78.4, 5, "88% F 2p"], [14.2, 81.5, 1, "85% F 2p"], [14.3, 28.3, 2, "59% C 2p, 38% H 1s"], [15.5, 35.6, 2, "46% C 2p, 27% N 2p"], [15.8, 26.5, 2, "52% C 2p, 25% H 1s"], [16.1, 30.5, 2, "48% C 2p, 24% H 1s"], [20.2, 41.3, 2, "32% H 1s, 23% C 2p"], [23.3, 38.1, 2, "47% C 2s, 31% H 1s"], [27.4, 48.0, 2, "40% N 2s, 27% C 2s"], [33.5, 100.6, 2, "76% F 2s"], [35.8, 41.4, 2, "98% Zr 4p"], [36.8, 40.6, 2, "98% Zr 4p"], [37.1, 48.4, 1, "78% Zr 4p"], [37.8, 46.9, 1, "81% Zr 4p"], [60.1, 27.7, 2, "98% Zr 4s", "DFT's"], [280.4, 435.5, 4, "99% C 1s", "DFT's"], [391.8, 601.4, 2, "100% N 1s", "DFT's"], [672.2, 1012.9, 2, "100% F 1s", "DFT's"]], "BEB_cross_section_Å²": {"8 eV": 0.658, "10 eV": 1.63, "12 eV": 2.62, "15 eV": 4.18, "20 eV": 7.29, "30 eV": 11.5, "50 eV": 14.8, "70 eV": 15.5, "100 eV": 15.1, "200 eV": 12.0, "500 eV": 7.13, "1000 eV": 4.34}, "its_peak": {"eV": 72, "Å²": 15.5}, "BEB_rate_coefficient_for_Maxwellian_electrons_m³_per_s": {"kT = 2 eV": 1.8e-15, "kT = 3 eV": 8e-15, "kT = 5 eV": 3.3e-14, "kT = 10 eV": 1.3e-13}, "agreement": "Its first level, at 6.41 eV, is 3% above ωB97M-V's vertical ionisation energy without its spin–orbit shift. Its peak is 16% above that on Hartree–Fock's levels, and its rate at kT = 3 eV is 19% above theirs."}, "in_ωB97M-V": {"dipole_moment_D": 2.96, "mean_polarisability_Å³": 17.1}, "atoms_in_ωB97X-D3(BJ)_Å": "Zr 0.000 0.000 0.000; F 0.608 1.515 1.034; C 0.474 0.386 -3.177; N 0.039 -0.314 -1.991; C -0.544 -1.617 -2.265; H -0.361 0.563 -3.869; H 0.899 1.354 -2.904; H 1.242 -0.183 -3.720; H -1.438 -1.547 -2.898; H -0.862 -2.106 -1.325; H 0.172 -2.298 -2.744", "notes_on_the_results": {"doubts": ["The methods disagree on the spin of ZrF(NMe2): the singlet is lower in ωB97M-V, by up to 0.04 eV. The relaxed ZrF(NMe2) is taken as the triplet in every method."]}, "run_times": ["ωB97X-D3(BJ) relaxations of a neutral species, with its vibrations, and its single points in four functionals and with spin–orbit coupling, and its ions at that structure, its Hartree–Fock orbitals and its dipole in small fields, in PySCF (11 atoms): 1,091 s on 8 vCPUs (Intel Xeon).", "ωB97X-D3(BJ) single points of a neutral and its cation, with the neutral's Hartree–Fock orbitals and G0W0 levels, in PySCF (11 atoms): 78 s on 4 vCPUs (Intel Xeon)."]}